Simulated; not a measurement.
{"formula": "Nd2BiN", "space_group": "P4/nmm", "property": "surface energy and work function", "of": {"face": "(1 0 0)", "termination": "Nd2BiN, with Nd2BiN at 2.35 Å beneath it as cut"}, "method": {"name": "r²SCAN+rVV10 on a slab", "program": "our DFT code", "known_error": "In our r²SCAN tests, work functions were 0.2 eV too low on average and up to 0.7 (37 faces of 16 crystals), and five elements' mean surface energies within 21% of measurement; compounds' are untested."}, "notes": ["The surface stress is rough: in our test on one face of a metal, it went from 0.8 to 1.9 N/m with the mesh and the thickness.", "The cut breaks 13.6 Nd–Bi (3.33 to 3.70 Å), 9.1 Nd–Nd (3.33 to 3.85 Å) and 4.5 Nd–N (2.48 Å) bonds per nm², for the two new faces together.", "The slab is bare and stoichiometric. A learned potential (PET-OMat) chose its cut and starting positions, from which r²SCAN+rVV10 relaxed it. A reconstruction may have been missed, and no other thickness was tried.", "The values leave out spin–orbit coupling.", "The remaining notes are on the crystal's structure and ground state.", "Nd is calculated as trivalent, with its 4f electrons held in the core, so their moment and levels are left out. Its PAW file is pslibrary's, regenerated with an added f projector that was set by agreement with VASP.", "The ground state's values with spin–orbit coupling are our DFT code's without it, plus the changes that VASP finds in r²SCAN, since our DFT code can't add it with our PAW files that hold 4f electrons in the core."], "caution": "The crystal's structure or ground state is in some doubt; see the notes after the results.", "values": {"surface_energy_J_per_m2": 1.12, "work_function_eV": 3.11, "tensile_surface_stress_averaged_over_directions_N_per_m": 1.5, "outer_atoms_move_out_from_slab_middle_A": {"Nd": {"least": -0.39, "greatest": 0.14}, "Bi": 0.05, "N": -0.11}}, "structure": {"origin_choice": 2, "cell": {"a": 4.705, "c": 9.347}, "sites": [["Nd", "2a", 0.75, 0.25, 0], ["Nd", "2c", 0.25, 0.25, 0.3262], ["Bi", "2c", 0.25, 0.25, 0.6942], ["N", "2c", 0.25, 0.25, 0.0826]], "relaxed_in": "r²SCAN+rVV10", "starting_structure": "a calculated one from the Materials Project", "slab": {"atoms": 24, "thickness_A": 14.1, "surface_cell": {"a": 4.71, "b": 9.35, "gamma": 90.0}}}, "ground_state": {"method": "r²SCAN+rVV10", "program": "our DFT code", "energy_above_hull_meV_per_atom": 10, "magnetic_order_without_4f_moments": "none"}, "notes_on_the_results": {"notes": ["The remaining notes are on the crystal's structure and ground state.", "The ground state's bands, in r²SCAN+rVV10, touch or overlap only slightly, and that functional can close a real gap."]}, "run_times": {"this_property": ["The learned potential PET-OMat, first guess at the structure, which DFT may not use (8 atoms): 11 s on 4 vCPUs (Intel Xeon).", "The learned potential PET-OMat, screening and relaxations of candidate slabs, 3 runs (at most 112 atoms): from 31 s (1 face) to 3.6 min (13 faces) on 16 vCPUs (AMD EPYC), summing to 4.8 min.", "Our DFT code, r²SCAN+rVV10 relaxation in a fixed cell, 3 runs (cell with vacuum, 6 steps): from 38 s (16 atoms, 64 k-points) to 54 s (32 atoms, 24 k-points) on 16 vCPUs (AMD EPYC), summing to 2.4 min.", "Our DFT code, r²SCAN+rVV10 single point, 6 runs: from 14 s (16 atoms, 144 k-points, cell with vacuum) to 68 s (32 atoms, 54 k-points, cell with vacuum) on 16 vCPUs, summing to 3.4 min.", "Together these used 2.8 vCPU-hours.", "These runs were for 3 cuts of its faces together."]}}